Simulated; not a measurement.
{"formula": "Ba3LaCd4", "space_group": "P4/mmm", "property": "electric field gradients and quadrupole couplings", "method": {"name": "r²SCAN", "program": "dft", "known_error": "In our tests on 74 crystals, none a known magnet or with a U, 83 quadrupole couplings lay typically 10% from the measured ones, but small ones can be far off, and in four salts with nearly degenerate d orbitals Fe's Mössbauer splittings were mostly 1.6 to 3 times too large."}, "notes": ["The gradients are for atoms at rest. Vzz is the tensor's principal value of largest size. A coupling is the size of eQVzz/h, for the isotope's tabulated quadrupole moment Q (Stone, IAEA, INDC(NDS)-0833, 2021). A site's number counts its element's sites in the structure's order.", "The gradients are those of the magnetic state, whose order, uneven filling of the orbitals or slight distortion can give a site a gradient or an asymmetry that the structure's symmetry forbids. Where it makes a site's atoms differ, the largest is given. An NQR line leaves out the hyperfine field of that order, which would split it."], "caution": "The crystal's structure or ground state is in some doubt; see the notes after the results.", "values": {"sites": {"Ba1": {"Vzz_1e21_V_per_m2": -1.53, "asymmetry": 0.0, "isotope": "137Ba", "quadrupole_coupling_size_MHz": 8.74, "highest_NQR_line_MHz": 4.37}, "Ba2": {"Vzz_1e21_V_per_m2": -2.31, "asymmetry": 0.0, "isotope": "137Ba", "quadrupole_coupling_size_MHz": 13.2, "highest_NQR_line_MHz": 6.58}, "La": {"Vzz_1e21_V_per_m2": 8.24, "asymmetry": 0.0, "Vzz_axis": "along c", "isotope": "139La", "quadrupole_coupling_size_MHz": 41.1, "highest_NQR_line_MHz": 8.8}, "Cd1": {"Vzz_1e21_V_per_m2": null}, "Cd2": {"Vzz_1e21_V_per_m2": -0.86, "asymmetry": 0.0}}}, "structure": {"cell": {"a": 4.141, "c": 16.711}, "sites": [["Ba", "1a", 0, 0, 0], ["Ba", "2g", 0, 0, 0.2593], ["La", "1b", 0, 0, 0.5], ["Cd", "2h", 0.5, 0.5, 0.1277], ["Cd", "2h", 0.5, 0.5, 0.3966]], "relaxed_in": "r²SCAN", "starting_structure": "a calculated one from the Alexandria database"}, "ground_state": {"method": "r²SCAN", "program": "dft", "energy_above_hull_meV_per_atom": 5, "magnetic_order": "ferromagnetic", "kind_of_order_is_decided_in_this_method": false}, "notes_on_the_results": {"notes": ["In 10²¹ V/m², Vzz comes out as +0.05 (asymmetry 0.00) at Cd1. That isn't given as a value, since it changes much with the k-points.", "At Ba1, Ba2 and Cd2, a coarser mesh of k-points may change the gradient by up to a quarter, or by 0.04 × 10²¹ V/m² where it is small.", "The remaining notes are on the crystal's structure and ground state.", "The magnetic order is undecided, since a rougher run with opposed spins, which are slight within the atomic spheres, ended near or below parallel spins and wasn't followed up. DFT often gives a metal weak moments that the real one lacks, so this one's may not be real."]}, "run_times": {"this_property": ["r²SCAN single point with electric field gradients, 2 runs (8 atoms, spin-polarised): 62 s (676 k-points) and 88 s (1,452 k-points) on 16 vCPUs."]}}